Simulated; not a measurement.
{"formula": "Zr4PdSi", "space_group": "P4/mcc", "property": "magnetic ground state among collinear orders", "method": {"name": "r²SCAN", "program": "dft", "known_error": "On metals with no moment on V to Ni or in an f shell in our tests, it told rightly whether a magnet has a net moment or is an antiferromagnet in 4 of 7, gave moments to 7 of 18 that have no magnetic order, and made weak magnets' moments several times too large. Its competing phases and elements may have used any of our builds. Put on one zero, their energies agreed within 0.13 meV per atom in nine of ten, but about one magnetic run in fifty ended in another state."}, "notes": ["The moments are spins alone, and a site's is that within a sphere whose radius is about 0.4 of its atom's shortest bond."], "caution": "Some of these results are doubtful; see the notes after them.", "values": {"magnetic_order": "antiferromagnetic", "kind_of_order_is_decided_in_this_method": true, "net_moment_μB_per_formula_unit": 0.0, "site_moments_μB": {"Zr": [0.12, -0.12]}, "list_of_orders": [{"order": "the ground state's order", "energy_meV_per_magnetic_atom": -4.9}, {"order": "parallel spins", "energy_meV_per_magnetic_atom": 0}, {"order": "no moments", "energy_meV_per_magnetic_atom": 1.6}]}, "structure": {"cell": {"a": 6.666, "c": 5.357}, "sites": [["Zr", "8m", 0.1616, 0.3464, 0], ["Pd", "2a", 0, 0, 0.25], ["Si", "2c", 0.5, 0.5, 0.25]], "relaxed_in": "r²SCAN", "starting_structure": "a calculated one from the Alexandria database"}, "ground_state": {"method": "r²SCAN", "program": "dft", "energy_above_hull_meV_per_atom": 32}, "notes_on_the_results": {"notes": ["By their coarse meshes of k-points, the list's energies can be several meV off.", "Spins are opposed in all of the Zr–Zr pairs at 2.97 Å and in none at 3.20 Å. DFT often gives a metal weak moments that the real one lacks, so this one's may not be real.", "This is the lowest state found from eight collinear starts. The list's distances and energies, per Zr, are from rougher runs with fewer k-points, on the structure relaxed from parallel spins. With the full k-points, and relaxed only where that promised a gain, this state lies 5.0 meV per Zr below parallel spins. Relaxing this order promised next to no gain, so its structure is the one to which the parallel start relaxed."]}}